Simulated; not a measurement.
{"formula": "Rb2CdP2S6", "space_group": "P2_1/c", "property": "spin–orbit splittings at the band edges", "method": {"name": "r²SCAN with spin–orbit coupling", "program": "dft", "known_error": "In our tests on 11 semiconductors with no atom heavier than tellurium, r²SCAN's split-off energies were typically 5% under the measured ones (in Carrier and Wei, arXiv:cond-mat/0403409), while its gaps are usually too narrow, and its spin splittings have had only one test against measurement (Sakano et al., arXiv:1205.3005)."}, "notes": ["The bands, and so the gap, were made self-consistent with spin–orbit coupling, with no atom moved.", "The crystal has an inversion, which with time reversal keeps every level twofold, so no band's spins are split.", "Coordinates of k are in the reciprocal axes of the conventional cell.", "The remaining notes are on the crystal's structure and ground state.", "The gap in r²SCAN+rVV10 is typically 20 to 30% too narrow, by our tests."], "structure": {"cell": {"a": 6.314, "b": 12.21, "c": 9.057, "beta": 124.93}, "sites": [["Rb", "4e", 0.2883, 0.1757, 0.519], ["Cd", "2a", 0, 0, 0], ["P", "4e", 0.3463, 0.5414, 0.3707], ["S", "4e", 0.054, 0.0687, 0.7385], ["S", "4e", 0.2335, 0.6733, 0.4456], ["S", "4e", 0.4777, 0.0769, 0.2523]], "relaxed_in": "r²SCAN+rVV10", "starting_structure": "a guess, made by putting other elements into another crystal's structure, and relaxing or resizing it with learned potentials"}, "values": {"r²SCAN_gap_without_the_coupling_eV": 3.22, "r²SCAN_gap_with_the_coupling_eV": 3.22, "valence_top_at": "near k = (0.35, 0, −0.6)", "conduction_bottom_at": "near k = (0.42, 0, −0.29)", "valence_spin_splitting_meV": 0, "valence_spin_splitting_coefficient_α_eV_Å": 0, "conduction_spin_splitting_meV": 0, "conduction_spin_splitting_coefficient_α_eV_Å": 0}, "ground_state": {"method": "r²SCAN+rVV10", "program": "dft", "energy_above_hull_meV_per_atom": 0, "magnetic_order": "none"}, "notes_on_the_results": {"notes": ["Without the coupling, neither edge is a threefold level that lies clear of the other bands, so no split-off energy is given."]}, "run_times": {"this_property": ["r²SCAN single point (22 atoms, 18 k-points): 18 s on 4 vCPUs (Intel Xeon).", "r²SCAN single point (22 atoms, 84 k-points): 9 s on 16 vCPUs (AMD EPYC).", "r²SCAN single point with band energies, 3 runs (22 atoms, 18 k-points): from 11 s (bands at 76 k-points) to 31 s (bands at 58 k-points) on 16 vCPUs, summing to 57 s.", "r²SCAN+SOC single point with band energies (22 atoms, 18 k-points, with a search for the band edges over many further k-points): 19 s on 16 vCPUs (AMD EPYC).", "Together these used 24 vCPU-minutes."]}}